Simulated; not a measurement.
{"formula": "Tl7SbH12", "space_group": "Pm", "property": "plasma frequency and Fermi velocity", "method": {"name": "r²SCAN", "program": "The DFT code and BoltzTraP2 26.3.1", "known_error": "In our tests on 28 metals, its plasma frequencies missed the measured ones by 13% in the median and were mostly too high, most of all in the magnets Fe and FeSn, at 1.7 and 2.6 times the measured."}, "notes": ["BoltzTraP2 interpolated the bands from 5347 irreducible k-points. The sums over the Fermi surface are at 300 K, without spin–orbit coupling. The plasma frequency is Drude's, unscreened. All electrons are taken to have one mean free path λ, which isn't calculated. Correlations that make electrons heavier are left out."], "caution": "Some of these results are doubtful; see the notes after them.", "structure": {"cell": {"a": 7.962, "b": 4.322, "c": 13.309, "beta": 97.7}, "sites": [["Tl", "1a", 0, 0, 0], ["Tl", "1a", 0.1244, 0, 0.7463], ["Tl", "1a", 0.3836, 0, 0.1025], ["Tl", "1a", 0.5789, 0, 0.8655], ["Tl", "1b", 0.4094, 0.5, 0.6896], ["Tl", "1b", 0.6912, 0.5, 0.0571], ["Tl", "1b", 0.8463, 0.5, 0.7935], ["Sb", "1b", 0.2892, 0.5, 0.921], ["H", "1a", 0.2585, 0, 0.4706], ["H", "1a", 0.2801, 0, 0.4179], ["H", "1a", 0.6835, 0, 0.5107], ["H", "1a", 0.6897, 0, 0.5669], ["H", "1a", 0.7995, 0, 0.2826], ["H", "1a", 0.8721, 0, 0.324], ["H", "1b", 0.1154, 0.5, 0.2423], ["H", "1b", 0.1395, 0.5, 0.2982], ["H", "1b", 0.5379, 0.5, 0.3292], ["H", "1b", 0.5392, 0.5, 0.3852], ["H", "1b", 0.9462, 0.5, 0.464], ["H", "1b", 0.9892, 0.5, 0.5172]], "relaxed_in": "r²SCAN", "starting_structure": "a calculated one from the Alexandria database"}, "values": {"plasma_frequency_eV": 2.38, "rms_fermi_velocity_1e5_m_per_s": 5.43, "resistivity_times_mean_free_path_1e-16_ohm_m2": 51.4, "lowest_plasma_frequency_eV": 0.05, "highest_plasma_frequency_eV": 3.08, "resistivity_times_mean_free_path_along_best_axis_1e-16_ohm_m2": 31.9, "resistivity_times_mean_free_path_along_worst_axis_1e-16_ohm_m2": null}, "ground_state": {"method": "r²SCAN", "program": "dft", "energy_above_hull_meV_per_atom": 59, "magnetic_order": "none"}, "notes_on_the_results": {"notes": ["The plasma frequency is 3.08 eV along b, 2.75 along a and 0.05 normal to the ab plane, with a root mean square of 2.38. On their own k-mesh, these sums have 0.17 states per eV and atom at the Fermi level.", "The resistivity times λ is 31.9 × 10⁻¹⁶ Ω m² along b, 37.0 along a and 84000 normal to the ab plane, with a harmonic mean of 51.4. A product of over 999 isn't given as a value, since it is only rough, and the k-mesh's noise can make it far too low.", "A plasma frequency under 0.2 eV may be mostly the k-mesh's noise.", "The remaining notes are on the crystal's structure and ground state.", "The crystal's relaxation began in space group P1 with 20 atoms in the primitive cell, and ended within 0.03 Å of the higher symmetry of space group Pm."]}, "run_times": {"this_property": ["r²SCAN single point with band energies, 10 runs (20 atoms, 112 k-points): from 18 s (bands at 244 k-points) to 3.3 min (bands at 1,874 k-points) on 16 vCPUs, summing to 16 min.", "BoltzTraP2, band interpolation and Boltzmann transport, 4 runs (20 atoms, 4 bands): from 2 s (82 irreducible k-points) to 12 s (1,874 irreducible k-points) on 4 vCPUs (Intel Xeon), summing to 19 s.", "BoltzTraP2, band interpolation and Boltzmann transport (20 atoms, 4 bands, 5,347 irreducible k-points): 51 s on 32 vCPUs (Intel Xeon).", "Together these used 4.7 vCPU-hours."]}}